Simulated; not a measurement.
{"formula": "ScTaRu2", "space_group": "P4/mmm", "property": "surface energy and work function", "of": {"face": "(0 0 1)", "terminations": ["Ru, with Ta at 1.52 Å beneath it as cut", "Sc, with Ru at 1.68 Å beneath it as cut"]}, "method": {"name": "r²SCAN on a slab", "program": "our DFT code", "known_error": "In our r²SCAN tests, work functions were 0.2 eV too low on average and up to 0.7 (37 faces of 16 crystals), and five elements' mean surface energies within 21% of measurement; compounds' are untested."}, "notes": ["The surface stress is rough: in our test on one face of a metal, it went from 0.8 to 1.9 N/m with the mesh and the thickness.", "The cut breaks 39.9 Sc–Ru (2.80 Å) and 10.0 Sc–Ta (3.20 Å) bonds per nm², for the two new faces together.", "The slab's two sides differ, so its energy and stress are their means, and any pair of numbers is in the order of the terminations.", "The slab is bare and stoichiometric. A learned potential (PET-OMat) chose its cut and starting positions, from which r²SCAN relaxed it, with its middle held. A reconstruction may have been missed, and no other thickness was tried.", "The values leave out spin–orbit coupling."], "values": {"mean_surface_energy_J_per_m2": 2.41, "work_function_eV": [3.82, 3.51], "mean_tensile_surface_stress_averaged_over_directions_N_per_m": 2.0, "outer_atoms_move_out_from_slab_middle_A": [{"Ru": -0.15}, {"Sc": -0.04}]}, "structure": {"cell": {"a": 3.165, "c": 6.397}, "sites": [["Sc", "1a", 0, 0, 0], ["Ta", "1b", 0, 0, 0.5], ["Ru", "2h", 0.5, 0.5, 0.2623]], "relaxed_in": "r²SCAN", "starting_structure": "a calculated one from the Open Quantum Materials Database", "slab": {"atoms": 8, "thickness_A": 12.8, "surface_cell": {"a": 3.16, "b": 3.16, "gamma": 90.0}}}, "ground_state": {"method": "r²SCAN", "program": "our DFT code", "energy_above_hull_meV_per_atom": 0, "magnetic_order": "none"}, "repeats": [{"of": "a slab", "report": ["VASP repeated this slab, with its atoms where our DFT code left them. Its figures, with our DFT code's in brackets, are: surface energy 2.41 J/m² (2.41 J/m²); surface stress 2.0 N/m (2.0 N/m); work function 3.83 and 3.51 eV (3.82 and 3.51 eV).", "Its runs were for 2 slabs together."]}], "notes_on_the_results": {"notes": ["Another cut of this face gives 2.57 J/m²."]}, "run_times": {"this_property": ["The learned potential PET-OMat, first guess at the structure, which DFT may not use (4 atoms): 6 s on 4 vCPUs (Intel Xeon).", "The learned potential PET-OMat, screening and relaxations of candidate slabs, 3 runs (at most 112 atoms): from 19 s (1 face) to 1.8 min (14 faces) on 16 vCPUs, summing to 2.6 min.", "Our DFT code, r²SCAN relaxation in a fixed cell (8 atoms, 144 k-points, cell with vacuum, 4 steps): 36 s on 4 vCPUs (Intel Xeon).", "Our DFT code, r²SCAN relaxation in a fixed cell, 4 runs (cell with vacuum): from 8 s (16 atoms, 81 k-points, 4 steps) to 1.8 min (48 atoms, 36 k-points, 5 steps) on 16 vCPUs, summing to 3.3 min.", "Our DFT code, r²SCAN single point, 6 runs: from 16 s (4 atoms, 3,564 k-points) to 62 s (8 atoms, 1,656 k-points) on 4 vCPUs (Intel Xeon), summing to 3.6 min.", "Our DFT code, r²SCAN single point, 4 runs: from 15 s (8 atoms, 1,701 k-points) to 1.7 min (48 atoms, 72 k-points, cell with vacuum) on 16 vCPUs (Intel Xeon), summing to 4.1 min.", "Together these used 3.0 vCPU-hours.", "These runs were for 5 cuts of its faces together."]}}